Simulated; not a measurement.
{"formula": "KSn", "space_group": "I4_1/acd", "property": "band gap", "method": {"name": "HSE06, without phonons or spin–orbit coupling, but for the values that name the coupling", "program": "dft", "known_error": "In our tests on 150 semiconductors to which it gave 1 to 4 eV, HSE06 missed the measured gap by 0.3 eV on average, and was up to about 1 eV too narrow in ionic ones."}, "notes": ["HSE06's band edges were sought on its k-mesh, at points where the ground state's bands lie at or near their edges, and where its own levels pointed to a narrower gap. So a place that symmetry doesn't fix is usually taken from those bands, and is only rough.", "The change that spin–orbit coupling makes to the gap is from HSE06 made self-consistent with it.", "Coordinates of k are in the reciprocal axes of the conventional cell."], "structure": {"origin_choice": 2, "cell": {"a": 11.439, "c": 18.75}, "sites": [["K", "16e", 0.1367, 0, 0.25], ["K", "16f", 0.123, 0.373, 0.125], ["Sn", "32g", 0.0656, 0.1381, 0.4307]], "relaxed_in": "r²SCAN", "starting_structure": "a measured one from the Crystallography Open Database"}, "values": {"band_gap_eV": 1.2, "gap_type": "indirect", "valence_top_at": "Γ", "conduction_bottom_at": "near k = (0.47, 0.47, 0)", "least_direct_gap_eV": 1.34, "least_direct_gap_at": "Γ", "band_gap_with_spin_orbit_eV": 1.19, "least_direct_gap_with_spin_orbit_eV": 1.32}, "ground_state": {"method": "r²SCAN", "program": "dft", "energy_above_hull_meV_per_atom": 0, "band_gap_eV": 1.09, "band_gap_with_spin_orbit_eV": 1.08, "magnetic_order": "none"}, "run_times": {"this_property": ["HSE06 single point with band energies, 2 runs (32 atoms): 18 s (4 k-points, bands at 1 k-point) and 53 s (9 k-points, bands at 7 k-points) on 32 vCPUs (AMD EPYC).", "HSE06+SOC single point with band energies (32 atoms, 4 k-points, bands at 1 k-point): 99 s on 32 vCPUs (AMD EPYC).", "Together these used 91 vCPU-minutes."]}}